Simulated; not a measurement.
{"formula": "Na2Cu(OH)4", "space_group": "Pna2_1", "property": "band gap", "method": {"name": "HSE06, without phonons or spin–orbit coupling", "program": "dft", "known_error": "In our tests on nine magnetic oxides of copper, HSE06's gap was always wider than the measured one, by 1.4 eV on average."}, "notes": ["The least direct gap is taken within one spin.", "Excitations within a partly filled d shell can absorb light far below this gap.", "Coordinates of k are in the reciprocal axes of the conventional cell.", "The remaining notes are on the crystal's structure and ground state.", "r²SCAN can choose the wrong magnetic order, or give one to a crystal that really has none."], "caution": "The crystal's structure or ground state is in some doubt; see the notes after the results.", "structure": {"cell": {"a": 6.677, "b": 6.647, "c": 8.937}, "sites": [["Na", "4a", -0.0021, 0.2103, 0], ["Na", "4a", 0.2432, 0.4944, 0.2499], ["Cu", "4a", 0.2329, 0.493, 0.7499], ["O", "4a", 0.0331, 0.2814, 0.7542], ["O", "4a", 0.0536, 0.1919, 0.2489], ["O", "4a", 0.2076, 0.5146, 0.9713], ["O", "4a", 0.2381, 0.4822, 0.5281], ["H", "4a", 0.0013, 0.2413, 0.6534], ["H", "4a", 0.0127, 0.2072, 0.3516], ["H", "4a", 0.0979, 0.4563, 0.5061], ["H", "4a", 0.2686, 0.1565, 0.4895]], "relaxed_in": "r²SCAN", "starting_structure": "a measured one from the Crystallography Open Database"}, "values": {"band_gap_eV": 4.12, "gap_type": "between opposite spins", "valence_top_at": "Γ", "conduction_bottom_at": "zone-boundary point k = (0, 0.5, 0)", "least_direct_gap_eV": 4.41, "least_direct_gap_at": "Γ", "sizes_of_the_largest_moments_within_atomic_spheres_μB": {"Cu": 0.74}}, "ground_state": {"method": "r²SCAN", "program": "dft", "energy_above_hull_meV_per_atom": 0, "band_gap_eV": 1.72, "magnetic_order": "ferromagnetic", "kind_of_order_is_decided_in_this_method": false}, "notes_on_the_results": {"notes": ["The valence top is in the majority spin, and the conduction bottom in the other.", "The remaining notes are on the crystal's structure and ground state.", "The magnetic order is undecided, since the lowest states are too close to rank with confidence."]}, "run_times": {"this_property": ["HSE06 single point with band energies (44 atoms, 24 k-points, bands at 6 k-points, spin-polarised): 3.1 min on 16 vCPUs (AMD EPYC)."]}}